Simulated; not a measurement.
{"material": "amorphous Al₈₀Si₂₀ oxynitride with 50% N", "nominal_atomic_percent": {"Al": 35.09, "N": 28.07, "O": 28.07, "Si": 8.77}, "how_its_cells_were_made": "The learned potential PET-MAD-S 1.6 cooled 6 melts of about 99 atoms (starting temperature 3900 to 4400 K) at 85 to 96 K/ps, with its pressure corrected to DFT's, to 45% of their starting temperature, and then to 300 K in a few ps. VASP, in r²SCAN+rVV10 without spin, then relaxed each glass's atoms and volume at 0 K. Springs kept the hot anions from pairing. So fast a quench leaves more disorder than a real glass has, and the composition may really crystallise or unmix.", "cell": "Number 4 of 6. One cell's values scatter about the glass's.", "atoms_in_the_cell": {"Al": 35, "N": 27, "O": 28, "Si": 8}, "structure": {"method": "A learned potential's quench, last relaxed in r²SCAN+rVV10 by our DFT code.", "cubic_cell_side_angstrom": 10.278, "positions_angstrom": {"Al": [[3.74, 8.26, 5.6], [6.04, 9.85, 0.95], [3.06, 0.36, 0.43], [0.95, 3.88, 4.07], [6.62, 2.43, 3.63], [3.52, 4.94, 5.35], [7.35, 5.62, 7.21], [6.26, 9.19, 4.01], [0.7, 7.76, 1.88], [1.77, 5.67, 9.78], [5.42, 3.46, 6.48], [1.65, 9.95, 5.08], [7.06, 6.76, 10.07], [8.41, 8.48, 7.8], [4.83, 1.8, 8.91], [5.38, 9.13, 8.82], [0.61, 7.73, 6.58], [4.18, 7.88, 2.71], [1.44, 6.85, 4.09], [8.91, 7.42, 4.86], [7.63, 4.21, 0.38], [5.8, 4.95, 1.97], [8.73, 10.2, 4.64], [8.93, 2.73, 2.62], [1.23, 3.0, 1.56], [6.97, 0.63, 6.87], [2.47, 2.24, 6.96], [3.0, 5.53, 2.35], [8.88, 5.75, 2.46], [3.98, 0.5, 3.27], [0.08, 1.31, 7.59], [8.53, 2.88, 5.56], [2.64, 9.9, 7.91], [8.83, 1.23, 0.22], [10.23, 4.55, 7.11]], "N": [[8.59, 5.91, 0.61], [5.13, 9.47, 2.49], [4.32, 3.43, 9.49], [8.02, 6.8, 8.46], [2.39, 7.41, 2.54], [7.3, 3.53, 2.09], [8.38, 4.11, 7.2], [4.08, 8.64, 7.55], [2.12, 4.53, 0.94], [4.82, 0.27, 10.0], [2.23, 5.17, 4.07], [5.7, 4.99, 7.54], [3.52, 6.05, 9.12], [1.83, 8.16, 5.29], [0.31, 5.39, 8.7], [1.45, 0.5, 6.69], [8.62, 1.53, 7.0], [3.61, 3.34, 6.15], [6.1, 5.22, 0.04], [10.09, 1.79, 1.47], [8.4, 1.71, 4.02], [9.98, 6.96, 3.33], [0.13, 9.42, 1.32], [5.17, 7.75, 4.48], [2.01, 9.74, 9.6], [9.29, 8.79, 6.17], [6.21, 2.11, 7.72]], "O": [[7.4, 6.46, 5.54], [3.45, 10.03, 4.77], [2.44, 0.23, 2.21], [4.32, 3.92, 1.98], [9.87, 0.55, 9.21], [4.64, 6.3, 2.12], [9.71, 8.36, 9.15], [1.72, 7.69, 7.93], [0.33, 0.04, 3.88], [3.52, 1.19, 7.94], [3.49, 6.45, 6.34], [5.09, 1.76, 3.35], [10.17, 3.63, 5.42], [5.14, 5.08, 4.57], [7.05, 6.02, 3.06], [6.14, 8.26, 10.23], [8.19, 2.78, 9.64], [10.14, 6.22, 6.05], [6.74, 3.2, 5.25], [0.71, 6.89, 0.34], [7.54, 0.38, 0.89], [6.94, 9.52, 7.97], [1.57, 2.5, 3.22], [7.97, 8.74, 3.83], [6.73, 0.05, 5.28], [9.91, 4.23, 2.76], [0.92, 2.89, 7.67], [2.63, 2.1, 0.67]], "Si": [[0.69, 0.42, 2.3], [3.5, 3.49, 0.64], [3.25, 7.1, 7.83], [4.91, 4.97, 9.03], [0.41, 9.48, 9.92], [9.62, 6.5, 9.53], [7.81, 2.75, 7.99], [6.13, 6.33, 4.45]]}}, "density": {"method": "The volume that VASP's r²SCAN+rVV10 gave after the learned potential's quench.", "known_error": "It was 4% from the measured density (root mean square) in 45 oxide glasses and dense films.", "g_per_cm3": 3.05}, "thermal_conductivity": {"method": "Calculated by the harmonic theory of Allen and Feldman, in r²SCAN+rVV10 without spin, by our plane-wave PAW DFT code. That relaxed the cell's atoms again at its volume, to 0.003 eV/Å, and found its force constants by perturbation theory, at 500 eV and Γ. They were interpolated to 4×4×4 wavevectors, with the long-ranged forces of the Born charges. A mode's diffusivity sums its couplings to the others by the heat flux, and we gave that sum's delta function a Gaussian's standard deviation of 1.6 meV, which is four spacings of the lower half of the modes. The modes have Bose–Einstein statistics, and the structure is frozen at every temperature. Anharmonicity, the long free paths of sound waves, any electrons' heat and a film's interfaces are left out.", "known_error": "It usually reads low, and it failed its check on films. For about 55 bulk oxide glasses at room temperature, it gave a median 0.8 of the measured value, and 0.65 to 1.1 for eight in ten. About a quarter of those were measured as diffusivities, which we multiplied by our own heat capacities. For 19 oxide and nitride films the median was 0.8 too, but that range was 0.5 to 1.6, and it predicted the changes between one laboratory's films no better than assuming none. In–Zn and In–Ga–Zn oxides read 0.45 to 0.75, and no oxide of Hf or Zr could be checked. Other temperatures are nearly unchecked, and the cold values can be much lower still, as Si₃N₄'s was at 100 K.", "cautions": ["Some of these results are doubtful; see the notes after them."], "at_300_k_w_per_m_k": 1.43, "along_x_y_and_z_at_300_k_w_per_m_k": [1.52, 1.4, 1.37], "by_temperature_w_per_m_k": {"100 K": 0.533, "150 K": 0.861, "200 K": 1.11, "250 K": 1.3, "300 K": 1.43, "400 K": 1.61, "500 K": 1.71, "600 K": 1.77}, "notes_on_the_results": {"cautions": ["In this cell, halving or doubling the Gaussian changes the value at 100 K by 13%."]}}, "dielectric_response": {"method": "Perturbation theory in r²SCAN+rVV10 by our DFT code, on a shifted 2×2×2 mesh, with the ions' part from the harmonic modes at Γ. One soft mode can dominate that part in a cell.", "known_error": "These weren't themselves checked against measurements. In 356 oxide cells both constants were a median 2% above those of a method in VASP, whose static constant erred by about 25% against measured oxides. That one was 1.6 to 1.8 times too high for five of nine films with much La or Zr, and only 0.4 to 0.6 of the four highest measured constants, those of Nb₂O₅, SrTa₂O₆, LaLuO₃ and a bismuth borate.", "electronic_dielectric_constant": 3.47, "static_dielectric_constant": 9.47, "mean_born_charges_e": {"Al": 2.68, "N": -2.3, "O": -2.03, "Si": 3.17}}, "run_times": ["r²SCAN+rVV10 relaxation, perturbation theory with a field and Allen–Feldman sums in our DFT code (98 atoms): 299 s on 16 vCPUs (AMD EPYC)."]}